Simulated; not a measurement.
{"formula": "Ba2YNbO6", "space_group": "Fm-3m", "property": "infrared spectrum", "method": {"name": "r²SCAN, from the harmonic vibrations at Γ and the Born charges", "program": "dft", "known_error": "In our tests of r²SCAN on 200 measured infrared and Raman lines of 41 crystals, half of the frequencies were within 1.6% and nine in ten within 7%, soft ones worst, but no intensity was compared with a measurement."}, "notes": ["By symmetry, the optical modes are A1g + Eg + 2T2g, seen in Raman spectra alone; 4T1u, seen in infrared spectra alone; and T1g + T2u, seen in neither.", "The lines are at their harmonic, transverse frequencies, and a negative one is imaginary. Stability away from Γ wasn't calculated. Intensities are areas, averaged over directions and for a mole of the formula as it's written. A relative one has the largest as 100, and is null where symmetry forbids the line. Only the main shares of the kinetic energy are given. A line with no motion named may still stretch bonds.", "The remaining notes are on the crystal's structure and ground state.", "In a wide-gap oxide of Ti, V, Nb, Ta, Mo or W, the gap in r²SCAN is typically 0 to 15% below the measured edge of absorption, by our tests."], "caution": "Some of these results are doubtful; see the notes after them.", "values": {"infrared_active_lines": 4, "strongest_line_cm-1": null, "as_calculated_for_the_unstable_structure": {"strongest_line_cm-1": 520, "its_intensity_km_per_mol": 5030, "total_intensity_km_per_mol": 13121, "highest_polar_longitudinal_frequency_cm-1": 705, "lines": [{"frequency_cm-1": -79, "symmetry": "T1g", "relative_intensity": null, "raman_active": false, "kinetic_energy": "O 100%"}, {"frequency_cm-1": 90, "symmetry": "T1u", "relative_intensity": 49, "raman_active": false, "kinetic_energy": "Ba 45%, O 42%"}, {"frequency_cm-1": 93, "symmetry": "T2g", "relative_intensity": null, "raman_active": true, "kinetic_energy": "Ba 99%"}, {"frequency_cm-1": 178, "symmetry": "T2u", "relative_intensity": null, "raman_active": false, "kinetic_energy": "O 100%"}, {"frequency_cm-1": 198, "symmetry": "T1u", "relative_intensity": 93, "raman_active": false, "kinetic_energy": "Y 53%, O 35%"}, {"frequency_cm-1": 307, "symmetry": "T1u", "relative_intensity": 19, "raman_active": false, "kinetic_energy": "Nb 65%, Y 27%"}, {"frequency_cm-1": 372, "symmetry": "T2g", "relative_intensity": null, "raman_active": true, "kinetic_energy": "O 99%"}, {"frequency_cm-1": 520, "symmetry": "T1u", "relative_intensity": 100, "raman_active": false, "kinetic_energy": "O 97%", "motion": "stretches Nb–O"}, {"frequency_cm-1": 546, "symmetry": "Eg", "relative_intensity": null, "raman_active": true, "kinetic_energy": "O 100%", "motion": "stretches Nb–O"}, {"frequency_cm-1": 808, "symmetry": "A1g", "relative_intensity": null, "raman_active": true, "kinetic_energy": "O 100%", "motion": "stretches Nb–O"}]}}, "structure": {"cell": {"a": 8.46}, "sites": [["Ba", "8c", 0.25, 0.25, 0.25], ["Y", "4a", 0, 0, 0], ["Nb", "4b", 0.5, 0.5, 0.5], ["O", "24e", 0.2641, 0, 0]], "relaxed_in": "r²SCAN", "starting_structure": "a measured one from the Crystallography Open Database"}, "measured": ["The measured highest Raman-active phonon that isn't an LO mode is about 806 cm⁻¹, by Raman scattering, on a polycrystal (Solodovnikov et al., Ceramics International, 2026).", "A measured frequency includes anharmonicity, which a harmonic one leaves out, and a mode that the measurement doesn't see can lie higher."], "ground_state": {"method": "r²SCAN", "program": "dft", "energy_above_hull_meV_per_atom": 0, "magnetic_order": "none"}, "notes_on_the_results": {"notes": ["The second strongest line, at 198 cm⁻¹, is 93% as strong as the strongest, so a small error could make them change places. No line or strength counts as a value, since the structure is unstable.", "The Born charges, as means over directions and each element's atoms, are 2.72 for Ba, 4.79 for Y, 6.79 for Nb and −2.84 for O. A flat surface's strongest phonon polariton, at which the permittivity is −1, lies at 666 cm⁻¹.", "An imaginary frequency means that in r²SCAN the crystal would distort along that vibration. Moving the atoms along the vibration at 79i cm⁻¹ would lower the space group to I4/m, R-3 or C2/m, or further, depending on how its components are combined."]}, "run_times": {"this_property": ["r²SCAN DFPT Γ-point phonons, permittivity and Born charges with their ground state (10 atoms, 4×4×4 k-mesh, 4×4×4 k-mesh for the density and further k-points of its own for the field's response): 38 s on 4 vCPUs (AMD EPYC)."]}}